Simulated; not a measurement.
{"formula": "Ba5Al2Sn5", "space_group": "C2/m", "property": "electric field gradients and quadrupole couplings", "method": {"name": "r²SCAN", "program": "dft", "known_error": "In our tests on 74 crystals, 83 quadrupole couplings of various elements lay typically 10% from the measured ones, and within 25% four times in five, though small ones can be far off."}, "notes": ["The gradients are for atoms at rest. Vzz is the tensor's principal value of largest size. A coupling is the size of eQVzz/h, for the isotope's tabulated quadrupole moment Q (Stone, IAEA, INDC(NDS)-0833, 2021). A site's number counts its element's sites in the structure's order.", "Spin–orbit coupling is left out, which can move the gradients at and beside Sn. In our tests it moved some heavy elements' by next to nothing, and Bi's in Bi₂Se₃ by over half."], "structure": {"cell": {"a": 18.255, "b": 4.438, "c": 13.302, "beta": 124.9}, "sites": [["Ba", "2a", 0, 0, 0], ["Ba", "4i", 0.3134, 0, 0.4146], ["Ba", "4i", 0.382, 0, 0.1919], ["Al", "4i", 0.3797, 0, 0.7426], ["Sn", "2c", 0, 0, 0.5], ["Sn", "4i", 0.0759, 0, 0.3252], ["Sn", "4i", 0.3051, 0, 0.8684]], "relaxed_in": "r²SCAN", "starting_structure": "a calculated one from the Alexandria database"}, "values": {"sites": {"Ba1": {"Vzz_1e21_V_per_m2": 4.61, "asymmetry": 0.55, "isotope": "137Ba", "quadrupole_coupling_size_MHz": 26.3, "highest_NQR_line_MHz": 13.8}, "Ba2": {"Vzz_1e21_V_per_m2": 7.15, "asymmetry": 0.51, "isotope": "137Ba", "quadrupole_coupling_size_MHz": 40.8, "highest_NQR_line_MHz": 21.3}, "Ba3": {"Vzz_1e21_V_per_m2": -6.43, "asymmetry": 0.36, "isotope": "137Ba", "quadrupole_coupling_size_MHz": 36.7, "highest_NQR_line_MHz": 18.7}, "Al": {"Vzz_1e21_V_per_m2": 2.26, "asymmetry": 0.03, "Vzz_axis": "at 88° to its shortest bond (to Sn)", "isotope": "27Al", "quadrupole_coupling_size_MHz": 8.01, "highest_NQR_line_MHz": 2.4}, "Sn1": {"Vzz_1e21_V_per_m2": -27.7, "asymmetry": 0.79}, "Sn2": {"Vzz_1e21_V_per_m2": -5.09, "asymmetry": 0.49}, "Sn3": {"Vzz_1e21_V_per_m2": 18.5, "asymmetry": 0.43}}}, "ground_state": {"method": "r²SCAN", "program": "dft", "energy_above_hull_meV_per_atom": 102, "magnetic_order": "none"}, "notes_on_the_results": {"notes": ["By Löwdin's projections, Al's p orbital along the axis of Vzz holds 0.71 electrons, and the two across it 0.73 each on average. These counts move charge from anions to cations, so they compare only between sites with like neighbours, and to about 0.03 electron. In our tests an imbalance of under 0.2 electron followed the gradient poorly.", "At Ba1, Ba2, Ba3, Sn1, Sn2 and Sn3, a coarser mesh of k-points may change the gradient by up to a quarter, or by 0.04 × 10²¹ V/m² where it is small."]}, "run_times": {"this_property": ["r²SCAN single point with electric field gradients, 2 runs (12 atoms): 17 s (450 k-points) and 20 s (240 k-points) on 16 vCPUs.", "r²SCAN single point (12 atoms, 216 k-points): 30 s on 16 vCPUs (Intel Xeon).", "Together these used 18 vCPU-minutes."]}}